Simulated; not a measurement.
{"formula": "NiTe2O5", "space_group": "Pnma", "property": "altermagnetism and spin splitting", "method": {"name": "r²SCAN+U (U = 2.4 eV on Ni)", "program": "dft", "known_error": "Its classing of a given order agreed with a second analysis for all 137 antiferromagnets in our tests, and r²SCAN overstated the largest splitting by 40% in the one metal that we set against photoemission (Yang et al., arXiv:2405.12575)."}, "notes": ["The remaining notes are on the crystal's structure and ground state.", "In our tests on oxides of divalent Mn or Ni, the gap in r²SCAN with a U was mostly too narrow, by up to 1.8 eV.", "r²SCAN+U can choose the wrong magnetic order, or give one to a crystal that really has none."], "values": {"is_altermagnet": true, "largest_spin_moment_within_a_sphere_μB": 1.7, "wave_type": "d", "mean_splitting_in_the_top_1_eV_of_filled_states_eV": 0.011, "mean_splitting_in_the_bottom_1_eV_of_empty_states_eV": 0.017, "largest_splitting_in_those_filled_states_eV": 0.096, "is_clearly_below_other_sorts_of_order": true, "best_other_order_less_best_altermagnet_meV_per_magnetic_atom": 1.5}, "structure": {"cell": {"a": 8.915, "b": 12.133, "c": 8.511}, "sites": [["Ni", "8d", 0.0184, 0.1228, 0.0152], ["Te", "4c", 0.107, 0.25, 0.7002], ["Te", "4c", 0.3363, 0.25, 0.1811], ["Te", "8d", 0.1485, 0.5128, 0.3381], ["O", "4c", 0.1243, 0.25, 0.1541], ["O", "4c", 0.4685, 0.25, 0.6309], ["O", "8d", 0.0091, 0.6286, 0.4021], ["O", "8d", 0.1162, 0.5137, 0.1198], ["O", "8d", 0.1534, 0.6302, 0.8218], ["O", "8d", 0.1906, 0.1129, 0.8533]], "relaxed_in": "r²SCAN+U (U = 2.4 eV on Ni)", "starting_structure": "a measured one from the Crystallography Open Database"}, "ground_state": {"method": "r²SCAN+U", "program": "dft", "energy_above_hull_meV_per_atom": 8, "magnetic_order": "antiferromagnetic"}, "notes_on_the_results": {"notes": ["In the calculated order, spins are parallel out to 3.09 Å, and opposed in all of the Ni–Ni pairs at 5.99 Å and in none at 6.08 Å. The real crystal's pattern can be another.", "It is an altermagnet, of d-wave type. No translation or inversion takes one spin's atoms to the other's, but a twofold screw rotation does. So the two spins' bands are split, with a sign that changes across two surfaces through Γ. Of the orders that were searched, the best that isn't an altermagnet lies 1.6 meV per Ni higher. An order that alternates from cell to cell is no altermagnet. For each of the 7 distinct ways to double the cell, the one that is most like this order was also run, with no atom moved from this order's own relaxed structure. The lowest of those, which alternates across the (010) planes, lies 1.5 meV per Ni higher. The energy that is given for the best other order counts the lowest of the doubled cells too.", "The splittings leave out spin–orbit coupling, and are between each band and the same band of the other spin at its k-point. A mean splitting is over a mesh of 251 k-points that is skewed to keep off the planes where symmetry allows no splitting. The largest splitting found in the top 1 eV of the filled states is 0.096 eV, between −0.67 and −0.58 eV from the valence top, at a point near k = (0.42, 0.05, 0.39). Bands are paired in order of energy, which understates a splitting where they cross. Here k is in the reciprocal axes of the conventional cell."]}, "run_times": {"this_property": ["r²SCAN+U single point with band energies (64 atoms, 54 k-points, bands at 125 k-points, spin-polarised): 5.0 min on 16 vCPUs (AMD EPYC).", "r²SCAN+U single point, 8 runs (spin-polarised): from 69 s (64 atoms, 32 k-points) to 4.2 min (128 atoms, 16 k-points) on 16 vCPUs (AMD EPYC), summing to 24 min.", "Together these used 7.7 vCPU-hours."]}}